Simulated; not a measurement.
{"formula": "LaRhGa3", "space_group": "Cmcm", "property": "orbital make-up of the electronic states", "method": {"name": "r²SCAN, with Löwdin's projections of the states", "program": "our DFT code", "known_error": "In our tests on 61 crystals, our DFT code and VASP agreed within 0.05 eV on a centre and 1 point on a share nine times in ten, but another choice of orbitals often changes a share by 10 to 60% of itself, and typically moves a centre by 0.1 eV, or by 0.3 for an early metal's d and 0.7 for a metal's p."}, "notes": ["Our DFT code projects the states on free atoms' orbitals, made orthogonal by Löwdin's method, and our own script averages over energy, so counts and shares are approximate.", "A shell's centre is the mean energy of the middle 80% of its filled states, over all its element's atoms, and its marks are the means around their 10% and 90% points. Its count includes its share of the bonds, so a formally empty shell has one too.", "Energies are from the Fermi level, and states are counted down to −12 eV, or −17 for La 5d, Ga 4s and Ga 4p. A shell may have gaps between its marks, so its centre is a mean and needn't be a level. Weight in a distant band can pull a mark far out, and the centre too.", "Densities of states are of both spins, and are converged to about 5%, except beside narrow peaks and in dips. Those at the Fermi level are averaged over about 0.1 eV, so beside a steep edge they take in its tail.", "The rest of the states lies in shells that aren't named, such as most elements' outer s, or in no orbital, as between the atoms. Most metals' empty p shells aren't projected on, so their neighbours' counts and shares take in part of that weight.", "The d shell of La is wide enough to take in part of the neighbours' states, so its weight in the filled states and at the Fermi level can be too high.", "The f shell of La is empty in the free atom, so its count is mixed in from other states, and its weight in the filled states and at the Fermi level depends much on the projection."], "structure": {"cell": {"a": 6.421, "b": 10.323, "c": 5.868}, "sites": [["La", "4c", 0, 0.2325, 0.25], ["Rh", "4c", 0, 0.9019, 0.25], ["Ga", "4c", 0, 0.6641, 0.25], ["Ga", "8e", 0.2772, 0, 0]], "relaxed_in": "r²SCAN", "starting_structure": "a calculated one, made by putting other elements into a structure from the Materials Project or the Crystallography Open Database and relaxing it with the learned potential PET-OMat"}, "values": {"filled_shells": {"La 5d": {"electrons_per_atom": 2.1, "centre_eV": -2.48, "lower_mark_eV": -6.7, "upper_mark_eV": -0.5}, "La 4f": {"electrons_per_atom": 0.2, "centre_eV": -1.72, "lower_mark_eV": -4.7, "upper_mark_eV": -0.3}, "Rh 4d": {"electrons_per_atom": 8.4, "centre_eV": -2.42, "lower_mark_eV": -4.1, "upper_mark_eV": -1.1}, "Ga 4s": {"electrons_per_atom": 1.1, "centre_eV": -6.4, "lower_mark_eV": -9.5, "upper_mark_eV": -2.6}, "Ga 4p": {"electrons_per_atom": 2.0, "centre_eV": -3.04, "lower_mark_eV": -7.6, "upper_mark_eV": -0.7}}, "states_at_the_fermi_level_per_eV_per_atom": 0.32, "mean_states_per_eV_per_atom_in_ranges_from_the_fermi_level": {"−1.5 to 0 eV": 0.55, "−0.3 to 0 eV": 0.32, "0 to 0.3 eV": 0.3, "0 to 1.5 eV": 0.37}, "shares_at_the_fermi_level_percent": {"Ga 4p": 37, "Rh 4d": 28, "La 5d": 23, "Ga 4s": 4, "La 4f": 4, "the rest": 5}, "states_at_the_fermi_level_per_eV_per_atom_of_its_element": {"La 5d": 0.37, "La 4f": 0.063, "Rh 4d": 0.44, "Ga 4s": 0.023, "Ga 4p": 0.2}}, "ground_state": {"method": "r²SCAN", "program": "our DFT code", "energy_above_hull_meV_per_atom": 0, "magnetic_order": "none"}, "notes_on_the_results": {"notes": ["Within 1.5 eV of the Fermi level the density of states, per eV and atom and averaged over about 0.1 eV, is highest (0.90) at the lower end of that range. Within 1.5 eV of the Fermi level it is lowest (0.30) at +0.10 eV."]}, "run_times": {"this_property": ["Our DFT code, r²SCAN single point with density of states (10 atoms, 294 k-points, 1,584-point k-mesh for the density of states): 34 s on 16 vCPUs (AMD EPYC)."]}}